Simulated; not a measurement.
{"formula": "SrVO3", "space_group": "I4/mcm", "property": "orbital make-up of the electronic states", "method": {"name": "r²SCAN+U (U = 1 eV on V), with Löwdin's projections of the states", "program": "our DFT code", "known_error": "In our tests on eleven compounds of Cr to Ni, VASP's U, which acts on other orbitals than our DFT code's, gave the d states 1 to 9 points more of the valence edge, in one made the lowest empty state another band's, and moved the d states' centre up by up to 0.4 eV and the anion's p down by up to 0.6 in the five where those were compared, while another choice of orbitals often changes a share by 10 to 60% of itself."}, "notes": ["Our DFT code projects the states on free atoms' orbitals, made orthogonal by Löwdin's method, and our own script averages over energy, so counts and shares are approximate.", "A shell's centre is the mean energy of the middle 80% of its filled states, over all its element's atoms, and its marks are the means around their 10% and 90% points. Its count includes its share of the bonds, so a formally empty shell has one too.", "What a shell has below the lowest energy that is counted, as in the 2s bands of N, O and F, is left out, so its count can be short.", "Energies are from the valence-band top, and states are counted down to −12 eV. A shell may have gaps between its marks, so its centre is a mean and needn't be a level. Weight in a distant band can pull a mark far out, and the centre too.", "The U lowers the filled states of the shell that it acts on and raises the empty ones, so these figures depend on its size.", "The shares of the highest filled and the lowest empty state are means over any states that are degenerate with them. Those within 0.3 eV can differ, since a flatter band nearby can outweigh that state.", "The rest of the states lies in shells that aren't named, such as most elements' outer s, or in no orbital, as between the atoms. Most metals' empty p shells aren't projected on, so their neighbours' counts and shares take in part of that weight.", "The empty d shell of Sr is projected on for the shares, and not for the counts.", "The d shell of Sr is wide enough to take in part of the neighbours' states, so its weight in the filled states can be too high.", "The remaining notes are on the crystal's structure and ground state.", "r²SCAN+U can choose the wrong magnetic order, or give one to a crystal that really has none.", "A U can give moments to a compound with one d electron that really has none, as it does the metal SrVO₃, and VO₂, whose ions really pair.", "With a U, an order of the d orbitals can distort a crystal far more than it really does."], "caution": "The crystal's structure or ground state is in some doubt; see the notes after the results.", "values": {"filled_shells": {"V 3d": {"electrons_per_atom": 3.0, "centre_eV": -3.76, "lower_mark_eV": -5.9, "upper_mark_eV": -0.1}, "O 2p": {"electrons_per_atom": 5.1, "centre_eV": -3.62, "lower_mark_eV": -5.6, "upper_mark_eV": -1.7}}, "shares_within_0.3_eV_of_the_valence_band_top_percent": {"V 3d": 66, "O 2p": 31, "Sr 4d": 2, "the rest": 2}, "shares_within_0.3_eV_of_the_conduction_band_bottom_percent": {"V 3d": 84, "O 2p": 14, "Sr 4d": 1}, "shares_of_the_highest_filled_state_percent": {"V 3d": 62, "O 2p": 35, "Sr 4d": 2, "the rest": 1}, "shares_of_the_lowest_empty_state_percent": {"V 3d": 86, "O 2p": 13, "Sr 4d": 1}}, "structure": {"cell": {"a": 5.403, "c": 7.871}, "sites": [["Sr", "4a", 0, 0, 0.25], ["V", "4d", 0, 0.5, 0], ["O", "4b", 0, 0.5, 0.25], ["O", "8h", 0.2416, 0.7416, 0]], "relaxed_in": "r²SCAN+U (U = 1 eV on V)", "starting_structure": "a calculated one from the Open Quantum Materials Database"}, "ground_state": {"method": "r²SCAN+U", "program": "our DFT code", "energy_above_hull_meV_per_atom": 0, "magnetic_order": "antiferromagnetic"}, "notes_on_the_results": {"notes": ["The remaining notes are on the crystal's structure and ground state.", "The crystal's relaxation began in space group C2/m with 10 atoms in the primitive cell, and ended within 0.03 Å of the higher symmetry of space group I4/mcm.", "The electrons with a U may settle in several states, and this is the lowest that a search found in this cell."]}, "run_times": {"this_property": ["Our DFT code, r²SCAN+U single point with density of states, 2 runs (20 atoms, 245 k-points, 700-point k-mesh for the density of states, spin-polarised): 90 to 96 s each on 16 vCPUs (AMD EPYC).", "Of these, the runs added for the analysis of the shells (methods run: r²SCAN+U) used 26 vCPU-minutes.", "Of these, the runs added for the analysis of the band edges (methods run: r²SCAN+U) used 24 vCPU-minutes.", "A calculation may also rest on runs that weren't added for it."]}}